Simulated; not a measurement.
{"formula": "Li6TeO6", "space_group": "R-3", "property": "orbital make-up of the electronic states", "method": {"name": "r²SCAN, with Löwdin's projections of the states", "program": "our DFT code", "known_error": "In our tests on 61 crystals, our DFT code and VASP agreed within 0.05 eV on a centre and 1 point on a share nine times in ten, but another choice of orbitals often changes a share by 10 to 60% of itself, and typically moves a centre by 0.1 eV, or by 0.3 for an early metal's d and 0.7 for a metal's p."}, "notes": ["Our DFT code projects the states on free atoms' orbitals, made orthogonal by Löwdin's method, and our own script averages over energy, so counts and shares are approximate.", "A shell's centre is the mean energy of the middle 80% of its filled states, over all its element's atoms, and its marks are the means around their 10% and 90% points. Its count includes its share of the bonds, so a formally empty shell has one too.", "What a shell has below the lowest energy that is counted, as in the 2s bands of N, O and F, is left out, so its count can be short.", "Energies are from the valence-band top, and states are counted down to −12 eV, or −17 for Te 5s. A shell may have gaps between its marks, so its centre is a mean and needn't be a level. Weight in a distant band can pull a mark far out, and the centre too.", "The shares of the highest filled and the lowest empty state are means over any states that are degenerate with them. Those within 0.3 eV can differ, since a flatter band nearby can outweigh that state.", "These states are calculated without spin–orbit coupling, which would split Te 5p.", "The remaining notes are on the crystal's structure and ground state.", "The gap in r²SCAN is typically 20 to 30% too narrow, by our tests."], "caution": "Some of these results are doubtful; see the notes after them.", "structure": {"cell": {"a": 7.889, "c": 6.96}, "sites": [["Li", "18f", 0.0272, 0.2685, 0.6731], ["Te", "3a", 0, 0, 0], ["O", "18f", 0.0642, 0.225, 0.1592]], "relaxed_in": "r²SCAN", "starting_structure": "a measured one from the Crystallography Open Database"}, "values": {"filled_shells": {"Te 5s": {"electrons_per_atom": 0.7, "centre_eV": -8.61, "lower_mark_eV": -8.8, "upper_mark_eV": -8.5}, "Te 5p": {"electrons_per_atom": 1.3, "centre_eV": -4.76, "lower_mark_eV": -5.1, "upper_mark_eV": -4.3}, "O 2p": {"electrons_per_atom": 5.2, "centre_eV": -1.78, "lower_mark_eV": -4.6, "upper_mark_eV": -0.3}}, "shares_within_0.3_eV_of_the_valence_band_top_percent": {"O 2p": 98, "the rest": 2}, "shares_within_0.3_eV_of_the_conduction_band_bottom_percent": {"O 2p": 28, "Te 5s": 14, "the rest": 58}, "shares_of_the_highest_filled_state_percent": {"O 2p": 99, "the rest": 1}, "shares_of_the_lowest_empty_state_percent": {"O 2p": 25, "Te 5s": 13, "the rest": 62}}, "ground_state": {"method": "r²SCAN", "program": "our DFT code", "energy_above_hull_meV_per_atom": 0, "magnetic_order": "none"}, "notes_on_the_results": {"notes": ["The rest of the states lies in shells that aren't named, such as most elements' outer s, or in no orbital, as between the atoms. At the conduction-band bottom it is so large that the named shells are a poor description. Most metals' empty p shells aren't projected on, so their neighbours' counts and shares take in part of that weight.", "The remaining notes are on the crystal's structure and ground state.", "Learned potentials relaxed some other structures of this formula and put them higher, and DFT didn't calculate them, so one may still be lower."]}, "run_times": {"this_property": ["Our DFT code, r²SCAN single point with density of states (13 atoms, 5×5×5 k-mesh, 12×12×12 k-mesh for the density of states): 9 s on 16 vCPUs (AMD EPYC)."]}}